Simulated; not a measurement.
{"formula": "Rb2SiSe4", "space_group": "C2/m", "property": "effective masses", "method": {"name": "r²SCAN+rVV10 without spin–orbit coupling or phonons, as the bare bands' conductivity masses, averaged over each edge's carriers at 300 K", "program": "The DFT code and BoltzTraP2 26.3.1", "known_error": "In our tests against HSE06 with spin–orbit coupling, r²SCAN's mean masses were 8% off for the electrons of 12 semiconductors and 13% off for the holes of nine, which were mostly too light."}, "notes": ["A carrier's mass is the harmonic mean over directions.", "The distance to the next band is the least at one k-point, among the states within 0.1 eV of the edge.", "Coordinates of k are in the reciprocal axes of the conventional cell.", "The remaining notes are on the crystal's structure and ground state.", "The gap in r²SCAN+rVV10 is typically 20 to 30% too narrow, by our tests."], "values": {"electron_mass_mₑ": 1.3, "electron_masses_by_direction_mₑ": {"at 16° from the normal to the bc plane": 0.91, "along b": 1.0, "at 16° from c": 5.5}, "electron_density_of_states_mass_mₑ": 1.8, "effective_density_of_conduction_states_at_300_K_per_cm3": 5.9e+19, "conduction_bottom_at": "zone-boundary point k = (1, 0, −0.5)", "distance_to_the_next_conduction_band_eV": 0.34, "hole_mass_mₑ": 1.2, "hole_masses_by_direction_mₑ": {"along b": 0.48, "at 8° from c": 3.1, "at 8° from the normal to the bc plane": 16}, "hole_density_of_states_mass_mₑ": 2.7, "effective_density_of_valence_states_at_300_K_per_cm3": 1.1e+20, "valence_top_at": "Γ", "distance_to_the_next_valence_band_eV": 0.05}, "structure": {"cell": {"a": 14.696, "b": 7.4, "c": 9.71, "beta": 121.95}, "sites": [["Rb", "4i", 0.0921, 0, 0.354], ["Rb", "4i", 0.3427, 0, 0.2122], ["Si", "4i", 0.3401, 0, 0.7907], ["Se", "4i", 0.1784, 0, 0.7576], ["Se", "4i", 0.3738, 0, 0.5951], ["Se", "8j", 0.0921, 0.2506, 0.0398]], "relaxed_in": "r²SCAN+rVV10", "starting_structure": "a calculated one, made by putting other elements into a structure from the Materials Project or the Crystallography Open Database and relaxing it with the learned potential PET-OMat"}, "ground_state": {"method": "r²SCAN+rVV10", "program": "dft", "energy_above_hull_meV_per_atom": 0, "magnetic_order": "none"}, "run_times": {"this_property": ["r²SCAN+rVV10 single point with band energies, 5 runs (14 atoms, 3×3×3 k-mesh): from 15 s (bands at 37 k-points) to 62 s (bands at 320 k-points) on 16 vCPUs (Intel Xeon), summing to 3.0 min.", "BoltzTraP2, band interpolation and Boltzmann transport (14 atoms, 6 bands, 482 irreducible k-points): 5 s on 4 vCPUs (AMD EPYC).", "Together these used 48 vCPU-minutes."]}}